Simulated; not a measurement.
{"formula": "CsGdHgSe3", "space_group": "Cmcm", "property": "relaxed structure and ground state", "method": {"name": "r²SCAN0", "program": "dft", "in_general": "The crystal is relaxed with density functional theory in a plane-wave PAW code, using r²SCAN0, a hybrid of r²SCAN with a quarter of exact exchange, with spin. DFT starts from a learned potential's guess (PET-MAD or PET-OMat) where that lies near the starting structure, and from the starting structure too where the guess goes far. A few collinear magnetic orders are tried wherever a moment survives, and the relaxation keeps the starting symmetry unless such an order lowers it. All this is at 0 K, for perfectly ordered crystals, without zero-point energy, spin–orbit coupling, a Hubbard U or long-range dispersion forces. Here r²SCAN relaxes each crystal first and searches its magnetic orders. r²SCAN0 then relaxes it again on a coarser k-mesh, and its energy is corrected to the usual mesh by the change that r²SCAN shows between the two. In HSE06, where we tested it, that leaves an error of about 2 meV per atom in an insulator, and up to 20 in a metal. Where both functionals give a crystal no moments and a gap of over 0.15 eV, and r²SCAN shows that the coarser mesh displaces its structure, that is corrected in the same way."}, "caution": "Some of these results are doubtful; see the notes after them.", "values": {"volume_Å3_per_atom": 32.21, "density_g_per_cm3": 6.25, "formation_energy_eV_per_atom": -1.536, "band_gap_eV": 3.29, "magnetic_order": "antiferromagnetic", "net_spin_moment_μB_per_formula_unit": 0.0, "largest_atomic_spin_moment_μB": 7.03}, "structure": {"cell": {"a": 4.304, "b": 16.055, "c": 11.188}, "sites": [["Cs", "4c", 0, 0.258, 0.25], ["Gd", "4a", 0, 0, 0], ["Hg", "4c", 0, 0.5468, 0.25], ["Se", "4c", 0, 0.9412, 0.25], ["Se", "8f", 0, 0.3795, 0.5449]], "relaxed_in": "r²SCAN0", "starting_structure": "a measured one from the Crystallography Open Database", "before_relaxation": {"space_group": "Cmcm", "cell": {"a": 4.276, "b": 15.877, "c": 11.114}, "sites": [["Cs", "4c", 0, 0.2566, 0.25], ["Gd", "4a", 0, 0, 0], ["Hg", "4c", 0, 0.546, 0.25], ["Se", "4c", 0, 0.9392, 0.25], ["Se", "8f", 0, 0.3772, 0.544]]}}, "measured": ["Measured at 153 K: a = 4.276 Å, b = 15.877 Å and c = 11.114 Å (Mitchell et al., Inorganic Chemistry, 2003; COD 4313801). The relaxed volume is 2.5% larger. In the measured cell, the relaxed fractional coordinates put every atom within 0.04 Å of its measured place."], "notes_on_the_results": {"notes": ["Relaxed CsGdHgSe₃: space group Cmcm, 12 atoms in the primitive cell, 32.21 Å³ per atom, 6.25 g/cm³", "Neighbours: Cs has 8 Se (2 at 3.65, 2 at 3.83 and 4 at 3.84 Å). Gd has 6 Se (4 at 2.94 and 2 at 2.95 Å) [GdSe₆ octahedron, angles 86 to 94°]. Hg has 4 Se (2 at 2.58 and 2 at 2.74 Å) [HgSe₄ tetrahedron, angles 104 to 125°]. Se1 has 2 Hg at 2.74 Å, 2 Gd at 2.95 Å and 2 Cs at 3.65 Å. Se2 has 1 Hg at 2.58 Å, 2 Gd at 2.94 Å and 3 Cs (1 at 3.83 and 2 at 3.84 Å). The shortest Gd–Hg distance is 3.61 Å.", "Formation energy: −1.536 eV per atom, from bcc Cs (space group Im-3m), hcp Gd (space group P6_3/mmc, antiferromagnetic in the lowest state that our search found in r²SCAN0, unlike the real metal), bcc Hg (space group Im-3m; r²SCAN0 puts this form 18 meV per atom lower than α-Hg) and trigonal Se (space group P3_121).", "Magnetism: antiferromagnetic, with no net moment. Spins are opposed in all of the Gd–Gd pairs at 4.30 Å and in all at 5.59 Å. The spins form alternating (112) layers, 3.3 Å apart. The pairs that Se bridges at over 140° are Gd–Se–Gd at 5.59 Å (143°), all opposed. The moments within atomic spheres, whose radii are about 0.4 of each atom's shortest bond and so grow with it, are Gd ±7.03 μB. r²SCAN searched the magnetic orders from nine collinear starts, and its best with opposed spins was then relaxed in r²SCAN0, as were parallel spins. In r²SCAN0 it lies 1.5 meV per Gd below them. In r²SCAN itself, the best order with opposed spins lies 1.8 meV per Gd below parallel spins.", "r²SCAN had relaxed the crystal to 32.37 Å³ per atom.", "Band gap (r²SCAN0): 3.29 eV on the run's own k-mesh. The search for edges between its points didn't find this state of the orbitals again, so the gap may be smaller."], "on_the_method": {"caveats": ["The search for edges between its points didn't find this state of the orbitals again, so the gap may be smaller."]}}, "run_times": {"this_calculation": ["r²SCAN single point, 15 runs (spin-polarised): from 10 s (12 atoms, 20 k-points, light settings) to 47 s (24 atoms, 12 k-points, light settings) on 4 vCPUs, summing to 4.9 min.", "r²SCAN single point, 5 runs (spin-polarised): from 9 s (12 atoms, 120 k-points) to 40 s (24 atoms, 60 k-points) on 16 vCPUs, summing to 1.8 min.", "r²SCAN relaxation (12 atoms, 24 k-points, spin-polarised, 5 steps): 9 s on 16 vCPUs (AMD EPYC).", "r²SCAN0 single point (24 atoms, 8 k-points, spin-polarised): 68 s on 32 vCPUs (Intel Xeon).", "r²SCAN0 single point (12 atoms, 16 k-points, spin-polarised): 54 s on 16 vCPUs (Intel Xeon).", "PBEsol+U single point, 2 runs (spin-polarised): 11 s (24 atoms, 4 k-points) and 21 s (12 atoms, 10 k-points) on 4 vCPUs.", "r²SCAN0 single point (24 atoms, 8 k-points, spin-polarised): 9.5 min on 32 vCPUs (Intel Xeon).", "r²SCAN0 single point (12 atoms, 16 k-points, spin-polarised): 4.5 min on 16 vCPUs (Intel Xeon).", "r²SCAN0 relaxation (24 atoms, 8 k-points, spin-polarised, 5 steps): 3.3 min on 32 vCPUs (Intel Xeon).", "r²SCAN0 relaxation (12 atoms, 16 k-points, spin-polarised, 5 steps): 4.5 min on 16 vCPUs (Intel Xeon).", "r²SCAN single point with band energies, 2 runs (24 atoms, 60 k-points, spin-polarised): 21 s (bands at 11 k-points) and 73 s (bands at 62 k-points) on 16 vCPUs (AMD EPYC).", "r²SCAN0 single point with band energies (24 atoms, 8 k-points, bands at 3 k-points, spin-polarised): 2.4 min on 32 vCPUs (Intel Xeon).", "Together these used 13 vCPU-hours."]}}